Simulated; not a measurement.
{"formula": "K(NH3)2NH2", "space_group": "C222_1", "property": "lattice thermal conductivity", "of": {"temperature_K": 600}, "method": {"name": "the phonons' Boltzmann equation with three-phonon, four-phonon and isotope scattering, and wave-like tunnelling between branches, on forces from r²SCAN+rVV10", "program": "The DFT code, phono3py 4.13 and FourPhonon 1.3, with our own scripts for the force constants", "known_error": "In our tests near 300 K, some in PBEsol, crystals that were too anharmonic for this method or had imaginary modes came out at 0.3 to 4 times the measured value."}, "notes": ["The crystal is taken as perfectly ordered, and any mixing of its elements on one kind of site, as in a solid solution, would usually lower the conductivity, and greatly if their masses differ widely.", "An element's sites are numbered in the order in which the structure lists them.", "Wavevectors q are in the reciprocal axes of the conventional cell.", "The remaining notes are on the crystal's structure and ground state.", "The gap in r²SCAN+rVV10 is typically 20 to 30% too narrow, by our tests."], "caution": "Some of these results are doubtful; see the notes after them.", "values": {"conductivity_W_per_m_K": null}, "structure": {"cell": {"a": 6.699, "b": 9.759, "c": 6.514}, "sites": [["K", "4b", 0, 0.0619, 0.25], ["N", "4a", 0.6783, 0, 0], ["N", "8c", 0.2307, 0.1799, 0.912], ["H", "8c", 0.0818, 0.4968, 0.8783], ["H", "8c", 0.1314, 0.3426, 0.4695], ["H", "8c", 0.2072, 0.2829, 0.9378], ["H", "8c", 0.2438, 0.1649, 0.7574]], "relaxed_in": "r²SCAN+rVV10", "starting_structure": "a calculated one from the Materials Project"}, "ground_state": {"method": "r²SCAN+rVV10", "program": "dft", "energy_above_hull_meV_per_atom": 0, "magnetic_order": "none"}, "notes_on_the_results": {"notes": ["The conductivity isn't settled, since in displacements as large as thermal motion's at 600 K the cubic forces are 30.4% of the harmonic ones, and we trust force constants of the lattice at rest only up to 30%. The fitted force constants give no imaginary phonon.", "Its phonons' widths are on average 93.4% of their frequencies, counting none as over 100%, where we trust this perturbation theory only up to 8%. Without four-phonon scattering, whose calculated rates are unsure once they are so high, the mean width would be 21.2%. Much of the heat would pass by tunnelling between modes, which this method overestimates in a crystal of weakly bound layers, chains or molecules. The solution itself came to 5.96 W/(m K), as a mean over directions. That and the figures below may be far off, and count as no values. In our tests, crystals that were too anharmonic mostly came out at 0.4 to 0.9 times their measured conductivities, but CuI at 4 times. The force constants were fitted to the forces in 70 randomly displaced supercells, with Born charges found by perturbation theory with r²SCAN.", "By direction, the solution came to 6.16 W/(m K) along a, 4.01 along b and 7.70 along c. The lowest isn't settled, since much of it is tunnelling between modes, which this method overestimates across weakly bound layers or chains. The middle principal value, 6.16, may be too high, since 100% of it is tunnelling between modes, which this method overestimates across weakly bound chains or molecules.", "The heat capacity is 2.95 MJ/(m³ K). In displacements as large as classical thermal motion's, the cubic forces are 30% of the harmonic ones. The strongest bonds set that figure, which says little of a loosely held atom. Over all the modes, most of which carry little heat, the phonons' widths are on average 93.4% of their frequencies, and would be 21.2% without four-phonon scattering. Four-phonon collisions make 93% of the scattering of those that carry the heat.", "Half of the heat is carried by phonons below 39 cm⁻¹, and nine tenths below 133, in a spectrum that reaches 3470 and whose widest gap runs from 1691 to 3173. Half is carried by free paths of over 0.26 nm, in modes that hold 0.24% of the heat capacity. Half is carried by phonons that are faster than 2.7 km/s, and half by those that live longer than 0.09 ps. These medians follow whichever modes still carry the heat, so more scattering can raise them.", "By frequency, in steps of 50 cm⁻¹ from zero, the shares of the heat are 64, 23, 5, 1, 1, 0, 0, 0 and 0%, with 5% above 450. By branch, counted from the lowest at each wavevector, the first 6 carry 27, 29, 26, 3, 1 and 1%, and the other 66 together 13%.", "These are the 8 modes with the largest shares of the heat on this mesh of 350 wavevectors, each with its number of equivalent wavevectors, its frequency, speed and lifetime, and their joint share: branch 3 at q = (0, 1/5, 0), ×2, 34 cm⁻¹, 4.8 km/s, 0.22 ps, 6.3%; branch 1 at q = (0, 0, 1/7), ×2, 18 cm⁻¹, 2.8 km/s, 0.56 ps, 6.3%; branch 2 at q = (0, 0, 1/7), ×2, 22 cm⁻¹, 2.7 km/s, 0.48 ps, 5.1%; branch 2 at q = (0, 1/5, 0), ×2, 20 cm⁻¹, 2.7 km/s, 0.45 ps, 4.3%; branch 2 at q = (0, 1/5, 1/7), ×4, 30 cm⁻¹, 2.7 km/s, 0.20 ps, 3.7%; branch 3 at q = (0, 0, 1/7), ×2, 35 cm⁻¹, 4.7 km/s, 0.11 ps, 3.5%; branch 3 at q = (0, 1/5, 1/7), ×4, 47 cm⁻¹, 4.2 km/s, 0.07 ps, 3.2%; branch 1 at q = (0, 1/5, 1/7), ×4, 27 cm⁻¹, 2.9 km/s, 0.15 ps, 3.1%. The modes nearest Γ also stand for the longer waves that the mesh misses, so their shares, and those of the lowest frequencies, depend on the mesh. The four-phonon rates are sampled at random, so the lifetime and share of a mode that is scattered mostly that way can be far off.", "It would be 5% higher without four-phonon scattering, the same with one isotope of each element, and the same by relaxation times. Tunnelling between modes gives 100% of it, or 5.9 W/(m K), which is left out of the shares of the heat above. In grains of 100 nm, whose walls scatter every phonon, it is 5.96 W/(m K), or 100% as much. That includes 5.9 W/(m K) of tunnelling, which was calculated again with the walls' scattering added to the modes' widths. Of the heat in those grains, tunnelling aside, half is carried below 39 cm⁻¹ and nine tenths below 134, and the lowest three branches carry 82%. Tunnelling isn't calculated again for the mean values without four-phonon scattering and with one isotope of each element, but is held at 5.9 W/(m K).", "By the fitted force constants, the lowest optical mode at Γ is 76 cm⁻¹, with 47% of its kinetic energy on N (47% on N2), 42% on K and 11% on H; and the lowest mode of the waves that double the cell, at q = (1/2, 1/2, 0), is 54 cm⁻¹, with 67% of its kinetic energy on K and 28% on N (20% on N2). A mode can be low because its atoms are heavy, so these shares needn't show which atom is held most loosely.", "At 600 K its phonons are strongly damped. Heat then also shifts their frequencies, which is left out, and can change the value by a third or more. The widths and the four-phonon share may be too high, and the conductivity too low, since the crystal has stiff bonds, with phonons up to 3470 cm⁻¹, and where such bonds swing, as in a molecular ion, this method can overstate four-phonon scattering. Hydrogen's zero-point motion is large, and its effect on the force constants is left out. In our test, r²SCAN gave LiH 1.5 times its measured conductivity, and NaH 3 times a pressed pellet's.", "A separate calculation of its harmonic spectrum, by frozen waves, found no imaginary mode at its own wavevectors."]}, "run_times": {"this_property": ["Drawing of randomly displaced supercells: 4 s on 4 vCPUs (AMD EPYC).", "r²SCAN+rVV10 single point, 74 runs: from 3 s (72 atoms, 4 k-points) to 18 s (96 atoms, 2×2×2 k-mesh) on 16 vCPUs, summing to 10 min.", "r²SCAN DFPT permittivity and Born charges with their ground state (24 atoms, 48 k-points, further k-points of its own for the field's response): 12 s on 16 vCPUs (AMD EPYC).", "phono3py and FourPhonon, phonon Boltzmann transport with three-phonon scattering and randomly sampled four-phonon processes, after a fit of force constants to given forces (24 atoms, 350 three-phonon q-points): 5.6 min on 16 vCPUs (AMD EPYC).", "Together these used 4.2 vCPU-hours."]}}